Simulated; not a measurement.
{"formula": "NH4MnF3", "space_group": "Pnma", "property": "electric field gradients and quadrupole couplings", "method": {"name": "r²SCAN+U (U = 1.7 eV on Mn)", "program": "dft", "known_error": "In our tests on 74 crystals, none a known magnet or with a U, 83 quadrupole couplings lay typically 10% from the measured ones, but small ones can be far off, and in four salts with nearly degenerate d orbitals Fe's Mössbauer splittings were mostly 1.6 to 3 times too large."}, "notes": ["The gradients are for atoms at rest. Vzz is the tensor's principal value of largest size. A coupling is the size of eQVzz/h, for the isotope's tabulated quadrupole moment Q (Stone, IAEA, INDC(NDS)-0833, 2021). A site's number counts its element's sites in the structure's order.", "The gradients are those of the magnetic state, whose order, uneven filling of the orbitals or slight distortion can give a site a gradient or an asymmetry that the structure's symmetry forbids. Where it makes a site's atoms differ, the largest is given. An NQR line leaves out the hyperfine field of that order, which would split it.", "Our tests had no ²H, and no ¹⁴N in a molecule. Where water or a CH₃, NH₃ or NH₄ group turns, a measured coupling is an average, and can be far smaller.", "The remaining notes are on the crystal's structure and ground state.", "In our tests on five chlorides and bromides, the gap in r²SCAN with a U was up to 1.5 eV too narrow. We have tested no fluoride, whose gap may be several eV too narrow.", "r²SCAN+U can choose the wrong magnetic order, or give one to a crystal that really has none."], "caution": "Some of these results are doubtful; see the notes after them.", "structure": {"cell": {"a": 5.931, "b": 8.588, "c": 5.941}, "sites": [["N", "4c", 0.0009, 0.25, 0.502], ["H", "4c", 0.0306, 0.25, 0.6724], ["H", "4c", 0.3296, 0.25, 0.0211], ["H", "8d", 0.0709, 0.1526, 0.429], ["Mn", "4a", 0, 0, 0], ["F", "4c", 0.0192, 0.25, 0.9771], ["F", "8d", 0.2237, 0.0117, 0.2763]], "relaxed_in": "r²SCAN+U (U = 1.7 eV on Mn)", "starting_structure": "a calculated one from the Materials Project"}, "values": {"sites": {"N": {"Vzz_1e21_V_per_m2": -0.25, "asymmetry": 0.91, "isotope": "14N", "quadrupole_coupling_size_MHz": 0.121, "highest_NQR_line_MHz": 0.119}, "H1": {"Vzz_1e21_V_per_m2": 2.88, "asymmetry": 0.01, "isotope": "2H", "quadrupole_coupling_size_MHz": 0.199, "highest_NQR_line_MHz": 0.15}, "H2": {"Vzz_1e21_V_per_m2": 2.97, "asymmetry": 0.01, "isotope": "2H", "quadrupole_coupling_size_MHz": 0.206, "highest_NQR_line_MHz": 0.155}, "H3": {"Vzz_1e21_V_per_m2": 2.78, "asymmetry": 0.02, "isotope": "2H", "quadrupole_coupling_size_MHz": 0.192, "highest_NQR_line_MHz": 0.145}, "Mn": {"Vzz_1e21_V_per_m2": 1.48, "asymmetry": 0.03, "Vzz_axis": "at 80° to its shortest bond (to F)", "isotope": "55Mn", "quadrupole_coupling_size_MHz": 11.8, "highest_NQR_line_MHz": 3.53}, "F1": {"Vzz_1e21_V_per_m2": 5.38, "asymmetry": 0.08}, "F2": {"Vzz_1e21_V_per_m2": 6.18, "asymmetry": 0.42}}}, "ground_state": {"method": "r²SCAN+U", "program": "dft", "energy_above_hull_meV_per_atom": 0, "magnetic_order": "antiferromagnetic"}, "notes_on_the_results": {"notes": ["Among the atoms of Mn, Vzz lies along 4 different directions.", "By Löwdin's projections, Mn's d orbitals hold 5.20 electrons, and dxy + dx²−y² − (dxz + dyz)/2 − dz² is +0.01, with z along the axis of Vzz. These counts move charge from anions to cations, so they compare only between sites with like neighbours, and to about 0.03 electron. A positive imbalance makes Vzz more positive, but uneven p orbitals, which aren't counted, often outweigh it.", "Where the asymmetry is near 1, Vzz's sign and axis say little."]}, "run_times": {"this_property": ["r²SCAN+U single point with electric field gradients (36 atoms, 150 k-points, spin-polarised): 56 s on 16 vCPUs (Intel Xeon).", "r²SCAN+U single point (36 atoms, 150 k-points, spin-polarised): 51 s on 16 vCPUs (Intel Xeon).", "Together these used 29 vCPU-minutes."]}}